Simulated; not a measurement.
{"formula": "Bi2Se3", "space_group": "C2/m", "property": "point defect", "of": {"defect": "Ni on Bi's site", "site": ["Bi", "4i", 0.0217, 0, 0.2916]}, "method": {"name": "r²SCAN+rVV10 supercell at one k-point, searched from several starting structures in PBEsol, corrected for its size, and set against HSE06's band edges", "program": "VASP 6.6.1, with our DFT code for the band edges and the permittivity, and pydefect 0.10.1 for the correction", "known_error": "Twenty-nine levels of Ti to Cu, nearly all in tetrahedral semiconductors, were 0.2 eV from measured ones on average, but both in gaps of over 3.5 eV were 0.8 too high; formation energies were 0.5 eV off for Schottky and Frenkel pairs, nearly all in halides, and a like calculation of neutral oxygen vacancies was 0.8 eV off."}, "notes": ["Charges from +1 to −3 were calculated, in a supercell of 50 atoms whose images lie 9.6 Å apart. There, at one mean-value k-point, away from Γ, VASP relaxed 25 defect structures with PBEsol, and then, with r²SCAN+rVV10, the best at each charge that the defect held. A relaxation stops, often at its first step in the second functional, once it is predicted to gain under 4 meV more in the first or 8 meV in the second, and that gain is counted. One that runs out of steps may have up to 50 meV left. The size correction (after Kumagai and Oba) uses a static permittivity of 14 to 81 by axis. Of two sites it is on the one that is lowest at a charge of −1, by 0.05 eV in PBEsol. Its other charges were started only there, and on another site its levels may differ.", "Where Ni has a partly filled d or f shell, its levels are less sure, since r²SCAN misplaces such a shell.", "The remaining notes are on the crystal's structure and ground state.", "The ground state's two gaps alone don't show whether spin–orbit coupling has inverted the bands.", "Without spin–orbit coupling, the gap in r²SCAN+rVV10 of a compound of Pb, Bi or Po can be far wider than the real one, as it is in PbTe and Bi₂Te₃.", "With spin–orbit coupling a gap in r²SCAN+rVV10 is usually too narrow, unless the bands are inverted, so it needn't be nearer the real one than the gap without."], "caution": "Some of these results are doubtful; see the notes after them.", "values": {"host_band_gap_eV": 0.84, "stable_charges": [1, 0, -1], "transition_levels": [{"charges": "+1/0", "above_valence_band_eV": 0.09, "below_conduction_band_eV": 0.76}, {"charges": "0/-1", "above_valence_band_eV": 0.41, "below_conduction_band_eV": 0.43}], "formation_energy_with_fermi_level_at_valence_band_top_eV": {"+1": 1.06, "0": 1.15, "-1": 1.56, "-2": 2.63, "-3": 3.76}, "formation_energy_with_fermi_level_in_mid_gap_eV": 1.14, "growth_for_these_energies": {"favours_the_defect": "most", "chemical_potentials_from_elements_at_0_K_eV": {"Ni": -0.57, "Bi": -0.59}, "in_equilibrium_with": ["solid Ni₃Se₄ from the Materials Project", "solid NiSe₂ from the Materials Project"]}, "unpaired_electrons": {"+1": 0, "0": 1, "-1": 2}, "capture_of_a_carrier": {"charge_before": 0, "captures": "electron", "zero_phonon_line_eV": 0.43, "relaxation_energy_eV": 0.39, "mean_phonon_energy_meV": 16, "huang_rhys_factor": 24.8, "classical_barrier_to_nonradiative_capture_eV": 0.0, "emission_peak_if_radiative_eV": null, "emission_width_at_300_K_eV": null}}, "structure": {"cell": {"a": 14.923, "b": 4.044, "c": 9.557, "beta": 93.8}, "sites": [["Bi", "4i", 0.0217, 0, 0.2916], ["Bi", "4i", 0.2331, 0, 0.6989], ["Se", "4i", 0.1705, 0, 0.1391], ["Se", "4i", 0.3597, 0, 0.5049], ["Se", "4i", 0.4323, 0, 0.1439]], "relaxed_in": "r²SCAN+rVV10", "starting_structure": "a calculated one from the Materials Cloud three-dimensional crystals database, as copied in the data set Massive Atomic Diversity"}, "ground_state": {"method": "r²SCAN+rVV10", "program": "our DFT code", "energy_above_hull_meV_per_atom": 62, "magnetic_order": "none"}, "notes_on_the_results": {"notes": ["Aligned by the mean electrostatic potential, HSE06's valence-band top lies 0.17 eV below r²SCAN+rVV10's, and its conduction-band bottom 0.09 eV above r²SCAN+rVV10's, whose gap is 0.59 eV with the supercell's settings. These values leave out spin–orbit coupling, which narrows the ground state's gap by 0.23 eV. Unless it is said below, a deep level stays put while those edges move, so its depth changes by that edge's shift.", "At a charge of −1, with two unpaired electrons and 78% of the atoms' spin on one Ni, it has 5 Se at 2.42 to 2.73 Å, where Bi had 5 Se at 2.74 to 3.25 Å, and lies 0.5 Å off the site. At a charge of 0, with one unpaired electron and 74% of the atoms' spin on one Ni, it has 5 Se at 2.39 to 2.48 Å, where Bi had 5 Se at 2.74 to 3.25 Å, and lies 0.6 Å off the site. At a charge of +1, it has 5 Se at 2.34 to 2.44 Å, where Bi had 5 Se at 2.74 to 3.25 Å, and lies 0.6 Å off the site, and 2 Se atoms have moved 0.8 Å towards the defect's site.", "At a charge of −3 it or the atoms near it can rearrange, but the best such structure that was found misses being stable by 0.51 eV where it comes nearest: it has 3 Se at 2.25 to 2.38 Å, where Bi had 5 Se at 2.74 to 3.25 Å (of which 2 Se are now 4.22 Å away), and lies 1.2 Å off the site.", "At a charge of 0 the defect can capture an electron from the conduction-band bottom, which frees 0.43 eV. The atoms then move, by 4.7 amu^½ Å in mass-weighted distance, and give 0.39 eV to phonons, so the emission peaks at 0.04 eV. Of that relaxation, 0.08 eV is the correction for the cell's size, mostly for the ions' polarisation beyond it. The motion and its forces are only those within the cell. By the forces that set off that motion, the phonons' mean energy is 16 meV, and so the Huang–Rhys factor is 25. That makes the band 0.18 eV wide at half its height in the cold, and 0.34 eV at 300 K. The two states' parabolas cross 0.00 eV up, which is the classical barrier to capture without light. Any error in HSE06's gap passes into these energies. Stiff modes rule the phonons' mean energy, so the Huang–Rhys factor is a lower bound. This isn't the light of a transition within Ni's own d or f shells, which wasn't calculated. By these energies so much of what the capture frees goes to phonons that it would hardly give light, so its peak and width are only for information. In our tests in GaN, this method's emission peaks were 0.15 to 0.9 eV too low.", "The level (+1/0) lies inside r²SCAN's own valence band, and would leave the gap if it moved with that edge to HSE06's. The level (+1/0) lies so near the valence-band top that the charge +1 may not be stable. Places off the site weren't searched at a charge of −1, and so small an ion may lie lower at one. Only the nearest neighbours are listed, so longer bonds may be left out.", "The remaining notes are on the crystal's structure and ground state.", "The crystal lies 62 meV per atom above another structure of this formula, a measured one (COD 9011965) in space group R-3m."]}, "run_times": {"this_property": ["Our DFT code, r²SCAN single point, 2 runs (10 atoms): 9 s (40 k-points) and 14 s (144 k-points) on 4 vCPUs (AMD EPYC).", "Our DFT code, r²SCAN single point with band energies (10 atoms, 96 k-points, bands at 140 k-points): 14 s on 16 vCPUs (AMD EPYC).", "Our DFT code, r²SCAN single point with band energies, 5 runs (10 atoms): from 15 s (81 k-points, bands at 4 k-points) to 21 s (96 k-points, bands at 39 k-points) on 4 vCPUs (AMD EPYC), summing to 87 s.", "Our DFT code, HSE06 single point with band energies (10 atoms, 60 k-points, bands at 6 k-points): 3.0 min on 16 vCPUs (AMD EPYC).", "Our DFT code, r²SCAN DFPT Γ-point phonons, permittivity and Born charges with their ground state (10 atoms, 144 k-points, further k-points of its own for the field's response): 2.1 min on 16 vCPUs (AMD EPYC).", "pydefect, finite-size charge corrections, 28 runs: 2 to 4 s each on 4 vCPUs, summing to 72 s.", "Its runs, timed or not, include those on the perfect crystal, and any on an element, but not those behind its hull of competing phases."]}}